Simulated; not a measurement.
{"formula": "Al3AsTe3", "space_group": "Cm", "property": "Pockels effect", "method": {"name": "r²SCAN perturbation theory for χ⁽²⁾, the Raman tensors and the Born charges, and r²SCAN+rVV10 finite displacements for the vibrations at Γ, in a clamped cell at 0 K and at low optical frequency", "program": "The DFT code, with our own scripts for combining those by Veithen, Gonze and Ghosez's formula", "known_error": "In our tests on three crystals whose gaps in r²SCAN are under 1.5 eV, CdSe's r was 0.9 times the measured one, GaAs's 1.4 times, and CuCl's had the wrong sign."}, "notes": ["r is in Voigt's notation, with x along a, y along b and z normal to both. Symmetry gives the entries that aren't listed, and all change sign in the inverted crystal.", "Each largest value is over all polarisations of the light and directions of the field. The field's sense, which isn't given, is the one that makes r positive, and its parts' signs follow that.", "A field E changes the refractive index n by −n³rE/2.", "The electrons' and the ions' parts are given for the six largest entries only.", "The values leave out spin–orbit coupling.", "The remaining notes are on the crystal's structure and ground state.", "Without spin–orbit coupling, a narrow gap in r²SCAN+rVV10 of a compound of Sb, Te, Hg or Tl can be too wide as well as too narrow."], "structure": {"cell": {"a": 13.712, "b": 4.106, "c": 7.215, "beta": 99.01}, "sites": [["Al", "2a", 0, 0, 0], ["Al", "2a", 0.2459, 0, 0.7811], ["Al", "2a", 0.4973, 0, 0.5325], ["As", "2a", 0.4299, 0, 0.8302], ["Te", "2a", 0.1869, 0, 0.0964], ["Te", "2a", 0.6904, 0, 0.554], ["Te", "2a", 0.9228, 0, 0.3243]], "relaxed_in": "r²SCAN+rVV10", "starting_structure": "a guess, made by putting other elements into a known structure and scaling its cell"}, "values": {"largest_r_pm_per_V": 4.46, "largest_n3r_pm_per_V": 95.1, "largest_n3r_over_the_permittivity_along_the_field_pm_per_V": 9.33, "of_the_largest_r": {"light_polarised": "at θ = 53° from z and φ = 71° from x", "field": "at θ = 59° from z and φ = 67° from x", "electrons_part_pm_per_V": 3.95, "ions_part_pm_per_V": 0.51, "clamped_permittivity_along_the_field": 10.2, "vibrations_that_give_most": [{"frequency_cm-1": 39, "part_pm_per_V": 0.91, "kinetic_energy": "85% on Te"}, {"frequency_cm-1": 309, "part_pm_per_V": -0.32, "kinetic_energy": "73% on Al and 26% on As"}]}, "r_pm_per_V": {"r42": 3.27, "r23": 2.83, "r31": 2.08, "r53": 1.72, "r21": 1.64, "r62": 1.39, "r11": -1.1, "r33": 0.5, "r51": -0.42, "r13": -0.31}, "electrons_parts_pm_per_V": {"r42": 2.82, "r23": 2.88, "r31": 1.9, "r53": 1.88, "r21": 1.35, "r62": 1.31}, "ions_parts_pm_per_V": {"r42": 0.44, "r23": -0.05, "r31": 0.18, "r53": -0.16, "r21": 0.29, "r62": 0.08}, "refractive_indices_for_light_polarised": {"along b": 2.759, "at θ = 12° from z and φ = 0° from x": 2.789, "at θ = 78° from z and φ = 180° from x": 2.812}}, "ground_state": {"method": "r²SCAN+rVV10", "program": "dft", "energy_above_hull_meV_per_atom": 23, "magnetic_order": "none"}, "notes_on_the_results": {"notes": ["The electrons' response keeps r²SCAN's own gap, which is about 0.9 eV on its k-mesh, though a mesh can miss the band edges. The cell is clamped, as above its acoustic resonances, so the part that a piezoelectric strain adds is left out.", "The product n³r is largest for about the same light and field as r.", "The ratio of n³r to the clamped permittivity along the field is largest for about the same light and field as r.", "The remaining notes are on the crystal's structure and ground state.", "Another structure of this formula, one built by analogy in space group Pmn2_1, lies 7 meV per atom below the crystal."]}, "run_times": {"this_property": ["r²SCAN DFPT Raman tensors and χ⁽²⁾ with their ground state (7 atoms, 48 k-points, 972-point k-mesh for the density and further k-points of its own for the field's response): 27 min on 16 vCPUs (Intel Xeon).", "r²SCAN+rVV10 finite-difference Γ-point phonons with their ground state (7 atoms, 128 k-points): 1.9 min on 16 vCPUs (Intel Xeon).", "r²SCAN DFPT permittivity and Born charges with their ground state (7 atoms, 128 k-points, 784-point k-mesh for the density and further k-points of its own for the field's response): 88 s on 16 vCPUs (AMD EPYC).", "Together these used 8.1 vCPU-hours."]}}